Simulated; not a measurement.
{"formula": "ScMg2Ni9", "space_group": "R-3m", "property": "magnetic moments under pressure", "method": {"name": "r²SCAN, from cells of slightly less and more volume with the shape and atoms relaxed, at 0 K", "program": "dft", "known_error": "In our tests of r²SCAN on three strongly magnetic metals, the net moment's fall with pressure was within 12% of the measured one in two of them, but three times too small in YFe₂, and in 29 crystals whose d ln m/d ln V was 1 or more, another meta-GGA found no magnetic order in half, and typically differed by a factor of two in the rest."}, "caution": "The crystal's structure or ground state is in some doubt; see the notes after the results.", "values": {"log_moment_slope_with_log_volume": 1.64, "hydrostatic_bulk_modulus_GPa": 155}, "structure": {"cell": {"a": 4.735, "c": 23.388}, "sites": [["Sc", "3a", 0, 0, 0], ["Mg", "6c", 0, 0, 0.1428], ["Ni", "3b", 0, 0, 0.5], ["Ni", "6c", 0, 0, 0.3337], ["Ni", "18h", 0.1655, 0.8345, 0.2499]], "relaxed_in": "r²SCAN", "starting_structure": "a calculated one from the Alexandria database"}, "ground_state": {"method": "r²SCAN", "program": "dft", "energy_above_hull_meV_per_atom": 13, "magnetic_order": "ferromagnetic"}, "notes_on_the_results": {"notes": ["With 2% less and more volume (steps of 0.02 in ln V), and the shape and atoms relaxed, in the same magnetic order, the pressure changes by +3.23 and −2.95 GPa, which is a bulk modulus of 155 GPa. Each 1% of volume changes a by 0.34% and c by 0.32%.", "The integral of the spin density's size, which is 0.38 μB per atom, changes by −3.29% when squeezed and by +3.27% when stretched, so d ln m/d ln V is 1.64. The net moment changes by −0.088 and +0.086 μB per formula unit.", "The remaining notes are on the crystal's structure and ground state.", "DFT often gives a metal weak moments that the real one lacks, so this one's may not be real."]}, "run_times": {"this_property": ["r²SCAN relaxation in a fixed cell, 5 runs (12 atoms, 784 k-points, spin-polarised): from 27 s (1 step) to 57 s (3 steps) on 16 vCPUs, summing to 3.3 min."]}}